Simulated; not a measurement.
{"formula": "Ti11Rh4Pd9", "space_group": "Cmmm", "property": "plasma frequency and Fermi velocity", "method": {"name": "r²SCAN", "program": "The DFT code and BoltzTraP2 26.3.1", "known_error": "In our tests on 28 metals, its plasma frequencies missed the measured ones by 13% in the median and were mostly too high, most of all in the magnets Fe and FeSn, at 1.7 and 2.6 times the measured."}, "notes": ["BoltzTraP2 interpolated the bands from 1760 irreducible k-points. The sums over the Fermi surface are at 300 K, without spin–orbit coupling. The plasma frequency is Drude's, unscreened. All electrons are taken to have one mean free path λ, which isn't calculated. Correlations that make electrons heavier are left out.", "These are the figures of the magnetic order that is given, and can change much with that order.", "The remaining notes are on the crystal's structure and ground state.", "r²SCAN can give a metal moments that are too large, or that the real one lacks, and can choose the wrong order."], "values": {"plasma_frequency_eV": 2.19, "rms_fermi_velocity_1e5_m_per_s": 2.18, "resistivity_times_mean_free_path_1e-16_ohm_m2": 24.2, "lowest_plasma_frequency_eV": 1.84, "highest_plasma_frequency_eV": 2.57, "resistivity_times_mean_free_path_along_best_axis_1e-16_ohm_m2": 18.8, "resistivity_times_mean_free_path_along_worst_axis_1e-16_ohm_m2": 32.2}, "structure": {"cell": {"a": 12.418, "b": 20.277, "c": 2.935}, "sites": [["Ti", "2a", 0, 0, 0], ["Ti", "4g", 0.2827, 0, 0], ["Ti", "4i", 0, 0.1718, 0], ["Ti", "4i", 0, 0.3709, 0], ["Ti", "8p", 0.2257, 0.1742, 0], ["Rh", "8q", 0.1611, 0.4026, 0.5], ["Pd", "2c", 0.5, 0, 0.5], ["Pd", "8q", 0.1129, 0.2672, 0.5], ["Pd", "8q", 0.119, 0.0754, 0.5]], "relaxed_in": "r²SCAN", "starting_structure": "a calculated one from the Alexandria database"}, "ground_state": {"method": "r²SCAN", "program": "dft", "energy_above_hull_meV_per_atom": 42, "magnetic_order": "antiferromagnetic"}, "notes_on_the_results": {"notes": ["The plasma frequency is 2.57 eV along a, 2.10 along c and 1.84 along b, with a root mean square of 2.19. On their own k-mesh, these sums have 0.60 states per eV and atom at the Fermi level.", "The resistivity times λ is 18.8 × 10⁻¹⁶ Ω m² along a, 25.1 along c and 32.2 along b, with a harmonic mean of 24.2."]}, "run_times": {"this_property": ["r²SCAN single point with band energies, 23 runs (24 atoms, 264 k-points, spin-polarised): from 2.1 min to 8.8 min (both of those: bands at 160 k-points) on 16 vCPUs, summing to 2.2 h.", "BoltzTraP2, band interpolation and Boltzmann transport, 5 runs (24 atoms): from 4 s (38 bands, 45 irreducible k-points) to 26 s (40 bands, 1,760 irreducible k-points) on 4 vCPUs (AMD EPYC), summing to 47 s.", "Together these used 34 vCPU-hours."]}}